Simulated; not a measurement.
{"formula": "LaPtSn3", "space_group": "Cmmm", "property": "surface energy and work function", "of": {"face": "(1 3 1)", "termination": "PtSn3, with 2 La at 0.50 Å beneath it as cut"}, "method": {"name": "r²SCAN on a slab", "program": "dft", "known_error": "In our r²SCAN tests, work functions were 0.2 eV too low on average and up to 0.7 (37 faces of 16 crystals), and five elements' mean surface energies within 21% of measurement; compounds' are untested."}, "notes": ["The surface stress is rough: in our test on one face of a metal, it went from 0.8 to 1.9 N/m with the mesh and the thickness.", "The cut breaks 11.6 La–Sn (3.48 to 3.64 Å), 5.8 Sn–Sn (2.80 to 3.25 Å), 4.6 La–Pt (3.51 Å) and 4.6 Pt–Sn (2.66 to 2.69 Å) bonds per nm², for the two new faces together.", "The slab is bare and stoichiometric. A learned potential (PET-OMat) chose its cut and starting positions, from which r²SCAN relaxed it, with its middle held. A reconstruction may have been missed, and no other thickness was tried.", "The values leave out spin–orbit coupling.", "The remaining notes are on the crystal's structure and ground state.", "r²SCAN puts grey tin, the reference for Sn, about 0.1 eV per atom too far below white tin, the metal (against the real difference in Mehl et al., arXiv:2010.07168). So a metal's formation energy can be about 0.1 eV too high for each Sn atom, as our fit to measured intermetallics also finds, with a wide scatter. That changes its energy above the hull only where elemental Sn is a competing phase."], "structure": {"cell": {"a": 4.624, "b": 24.687, "c": 4.561}, "sites": [["La", "4i", 0, 0.1672, 0], ["Pt", "4j", 0, 0.3867, 0.5], ["Sn", "4i", 0, 0.4424, 0], ["Sn", "4j", 0, 0.0579, 0.5], ["Sn", "4j", 0, 0.282, 0.5]], "relaxed_in": "r²SCAN", "starting_structure": "a calculated one from the Alexandria database", "slab": {"atoms": 40, "thickness_A": 12.1, "surface_cell": {"a": 6.49, "b": 13.36, "gamma": 83.3}}}, "values": {"surface_energy_J_per_m2": 0.72, "work_function_eV": 3.89, "tensile_surface_stress_averaged_over_directions_N_per_m": 0.2, "outer_atoms_move_out_from_slab_middle_A": {"Pt": -0.65, "Sn": {"least": -0.21, "greatest": -0.1}}}, "ground_state": {"method": "r²SCAN", "program": "dft", "energy_above_hull_meV_per_atom": 11, "magnetic_order": "none"}, "run_times": {"this_property": ["The learned potential PET-OMat, first guess at the structure, which DFT may not use (10 atoms): 7 s on 4 vCPUs (AMD EPYC).", "The learned potential PET-OMat, screening and relaxations of candidate slabs, 3 runs (at most 112 atoms): from 28 s (1 face) to 5.1 min (14 faces) on 16 vCPUs, summing to 6.5 min.", "r²SCAN relaxation in a fixed cell, 4 runs (cell with vacuum): from 15 s (10 atoms, 64 k-points, 5 steps) to 2.4 min (30 atoms, 24 k-points, 13 steps) on 16 vCPUs, summing to 5.2 min.", "r²SCAN single point, 6 runs: from 21 s (10 atoms, 864 k-points) to 1.7 min (40 atoms, 45 k-points, cell with vacuum) on 16 vCPUs (Intel Xeon), summing to 5.7 min.", "r²SCAN single point (10 atoms, 144 k-points, cell with vacuum): 39 s on 4 vCPUs (Intel Xeon).", "Together these used 4.7 vCPU-hours.", "These runs were for 4 cuts of its faces together."]}}